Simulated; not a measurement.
{"formula": "HfSeS", "space_group": "P3m1", "property": "Seebeck coefficient against doping and temperature", "of": {"carriers": "holes"}, "method": {"name": "Boltzmann equation at a constant relaxation time, on r²SCAN's bands with spin–orbit coupling and without rVV10", "program": "The DFT code and BoltzTraP2 26.3.1", "known_error": "In our tests on 18 doped crystals with gaps under 1 eV in r²SCAN, it missed 76 measured coefficients by 24 μV/K in the median, and nine in ten by under 100."}, "notes": ["BoltzTraP2 interpolated the bands from 436 k-points that symmetry leaves distinct, and misses further points near the edges by about 1 meV.", "Each mass is that of one parabolic band with as many holes and the same conductivity or Seebeck coefficient. Those are of the holes alone, and count the undoped crystal's own among them.", "The values without an axis are for grains of all orientations side by side.", "While one sign of carrier conducts, the coefficient depends on how the relaxation time changes with energy, and not on its length. The second set of values has scattering in proportion to the density of states, which in doped crystals missed measurements by more, nearly always falling short, and sometimes had the wrong sign.", "Doping only moves the Fermi level in the static crystal's bands, which is crude at 10²¹ per cm³. Phonon drag and polarons are left out, and whether the crystal can be so doped or so heated isn't calculated.", "The remaining notes are on the crystal's structure and ground state.", "With spin–orbit coupling a gap in r²SCAN+rVV10 is usually too narrow, so it needn't be nearer the real one than the gap without."], "caution": "Some of these results are doubtful; see the notes after them.", "values": {"net_doping_per_cm3": [1e+18, 1e+19, 1e+20, 1e+21], "seebeck_coefficient_microvolt_per_K": {"300 K": [425, 237, 108, 38], "600 K": [558, 363, 193, 77], "900 K": [322, 434, 255, 111]}, "seebeck_coefficient_with_scattering_by_density_of_states_microvolt_per_K": {"300 K": [349, 162, 29, 17], "600 K": [456, 262, 95, 35], "900 K": [440, 332, 154, 55]}, "seebeck_coefficient_by_axis_microvolt_per_K": {"a": {"300 K": [422, 234, 101, 37], "600 K": [548, 354, 183, 75], "900 K": [292, 423, 246, 109]}, "c": {"300 K": [483, 302, 181, 43], "600 K": [650, 453, 263, 84], "900 K": [555, 500, 306, 119]}}, "conductivity_over_relaxation_time_1e18_per_ohm_m_s": {"300 K": [0.072, 0.69, 5.6, 36], "600 K": [0.055, 0.55, 4.9, 35], "900 K": [0.079, 0.46, 4.4, 35]}, "conductivity_over_relaxation_time_by_axis_1e18_per_ohm_m_s": {"a": {"300 K": [0.1, 0.99, 7.7, 43], "600 K": [0.076, 0.74, 6.5, 42], "900 K": [0.11, 0.61, 5.6, 42]}, "c": {"300 K": [0.0097, 0.099, 1.4, 23], "600 K": [0.015, 0.15, 1.7, 22], "900 K": [0.027, 0.18, 1.9, 21]}}, "undoped_seebeck_coefficient_microvolt_per_K": {"600 K": 43, "900 K": -22}, "undoped_seebeck_coefficient_with_scattering_by_density_of_states_microvolt_per_K": {"600 K": 592, "900 K": 355}, "undoped_seebeck_coefficient_by_axis_microvolt_per_K": {"a": {"600 K": 23, "900 K": -62}, "c": {"600 K": 286, "900 K": 372}}, "undoped_conductivity_over_relaxation_time_1e18_per_ohm_m_s": {"600 K": 0.0018, "900 K": 0.063}, "undoped_conductivity_over_relaxation_time_by_axis_1e18_per_ohm_m_s": {"a": {"600 K": 0.0025, "900 K": 0.087}, "c": {"600 K": 0.00043, "900 K": 0.017}}, "undoped_carriers_of_each_sign_per_cm3": {"600 K": 1.8e+16, "900 K": 7.2e+17}, "fermi_level_below_the_valence_band_top_eV": {"300 K": [-0.06, 0.0, 0.11, 0.32], "600 K": [-0.19, -0.07, 0.07, 0.3], "900 K": [-0.34, -0.18, 0.01, 0.29]}, "conductivity_mass_in_electron_masses": {"300 K": [0.39, 0.41, 0.51, 0.78], "600 K": [0.51, 0.52, 0.57, 0.8], "900 K": [0.61, 0.61, 0.65, 0.82]}, "seebeck_mass_in_electron_masses": {"300 K": [0.59, 0.61, 0.85, 1.3], "600 K": [0.82, 0.84, 0.97, 1.3], "900 K": [1.0, 1.0, 1.1, 1.4]}, "highest_power_factor_over_relaxation_time_1e10_W_per_m_K2_s": {"300 K": 7.2, "600 K": 22, "900 K": 43}, "doping_at_that_power_factor_per_cm3": {"300 K": 2e+20, "600 K": 4e+20, "900 K": 1e+21}, "seebeck_coefficient_at_that_power_factor_microvolt_per_K": {"300 K": 79, "600 K": 116, "900 K": 111}, "with_a_coefficient_of_at_least_100_microvolt_per_K": {"highest_power_factor_over_relaxation_time_1e10_W_per_m_K2_s": {"300 K": 6.7}, "doping_at_that_power_factor_per_cm3": {"300 K": 1e+20}, "seebeck_coefficient_at_that_power_factor_microvolt_per_K": {"300 K": 101}}, "gap_of_these_bands_eV": 0.89}, "structure": {"cell": {"a": 3.69, "c": 6.051}, "sites": [["Hf", "1a", 0, 0, 0], ["Se", "1b", "1/3", "2/3", 0.2655], ["S", "1c", "2/3", "1/3", 0.7708]], "relaxed_in": "r²SCAN+rVV10", "starting_structure": "a calculated one from the Materials Project"}, "ground_state": {"method": "r²SCAN+rVV10", "program": "dft", "energy_above_hull_meV_per_atom": 2, "magnetic_order": "none"}, "notes_on_the_results": {"notes": ["The undoped crystal's own electrons and holes change the coefficient by 10 μV/K or more up to 10¹⁸ per cm³ at 900 K, and the second set's often at heavier doping and lower temperature too. Those values hang on the gap, and on giving electrons and holes the same relaxation time. r²SCAN usually makes a gap too narrow. HSE06 gives these bands a gap of 1.28 eV.", "The bands have a gap of 0.89 eV, against a gap of 1.02 eV without spin–orbit coupling.", "Within 0.3 eV of their top, the valence bands have maxima at Γ (one valley) and at Γ (one valley, 0.10 eV lower).", "The undoped values hang on the gap, and the coefficient above all on the assumption that electrons and holes have the same relaxation time. At 900 K the two sets disagree even in its sign, so the bands alone don't settle it. At 600 K they hold only for a perfect crystal, since a real one's defects can outnumber so few carriers. At 300 K the gap is too wide for the sums to give them.", "The highest power factor is sought among the dopings of 10¹⁷ to 10²¹ per cm³ that give the coefficient the carriers' own sign, and leave the Fermi level within 0.5 eV of the gap. At 900 K it is still rising at one of those limits. At 300 K its coefficient is under 100 μV/K in size, so the carriers' own conduction of heat would leave a poor thermoelectric.", "The remaining notes are on the crystal's structure and ground state.", "At its size, the gap in r²SCAN+rVV10 is typically 20 to 40% too narrow, by our tests, and can be under half the real one."]}, "run_times": {"this_property": ["r²SCAN single point, 2 runs (3 atoms): 4 s (144 k-points) and 9 s (600 k-points) on 4 vCPUs (AMD EPYC).", "r²SCAN single point with band energies, 2 runs (3 atoms, 144 k-points): 7 s (bands at 41 k-points) and 9 s (bands at 125 k-points) on 4 vCPUs (AMD EPYC).", "r²SCAN+SOC single point with band energies (3 atoms, 144 k-points, bands at 72 k-points): 16 s on 4 vCPUs (Intel Xeon).", "r²SCAN+SOC single point with band energies, 2 runs (3 atoms, 144 k-points): 10 s (bands at 183 k-points) and 12 s (bands at 221 k-points) on 16 vCPUs (AMD EPYC).", "BoltzTraP2, band interpolation and Boltzmann transport (3 atoms, 10 bands, 436 irreducible k-points): 12 s on 4 vCPUs (AMD EPYC).", "BoltzTraP2, band interpolation and search for valleys (3 atoms, 10 bands, 436 irreducible k-points): 6 s on 4 vCPUs (AMD EPYC).", "Together these used 10 vCPU-minutes."]}}